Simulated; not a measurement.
{"formula": "Li3CuAl2O6", "space_group": "C2/m", "property": "effective masses", "method": {"name": "r²SCAN without spin–orbit coupling or phonons, as the bare bands' conductivity masses, averaged over each edge's carriers at 300 K", "program": "The DFT code and BoltzTraP2 26.3.1"}, "notes": ["A carrier's mass is the harmonic mean over directions.", "The distance to the next band is the least at one k-point, among the states within 0.1 eV of the edge.", "The moments are held in their order, which a real crystal may have lost at 300 K. Another order, even of nearly the same energy, can halve or double a heavy mass.", "Values are capped at 50 mₑ. A heavier mass is only rough, and the interpolation's noise can make it far too light.", "The remaining notes are on the crystal's structure and ground state.", "r²SCAN can choose the wrong magnetic order, or give one to a crystal that really has none."], "caution": "Some of these results are doubtful; see the notes after them.", "structure": {"cell": {"a": 4.894, "b": 8.477, "c": 5.012, "beta": 109.03}, "sites": [["Li", "2a", 0, 0, 0], ["Li", "4g", 0, 0.3375, 0], ["Cu", "2d", 0, 0.5, 0.5], ["Al", "4h", 0, 0.1669, 0.5], ["O", "4i", 0.2283, 0, 0.7202], ["O", "8j", 0.2459, 0.3276, 0.7192]], "relaxed_in": "r²SCAN", "starting_structure": "a calculated one, made by putting other elements into a structure from the Materials Project or the Crystallography Open Database and relaxing it with the learned potential PET-OMat"}, "values": {"electron_mass_mₑ": 6.1, "electron_masses_by_direction_mₑ": {"along a": 3.4, "along b": 5.3, "normal to the ab plane": "over 50"}, "electron_density_of_states_mass_mₑ": 11, "effective_density_of_conduction_states_at_300_K_per_cm3": 9.5e+20, "distance_to_the_next_conduction_band_of_its_spin_eV": 0.02, "hole_mass_mₑ": 6.6, "hole_masses_by_direction_mₑ": {"at 2° from a": 4.6, "along b": 4.7, "at 2° from the normal to the ab plane": 41}, "hole_density_of_states_mass_mₑ": 15, "effective_density_of_valence_states_at_300_K_per_cm3": 1.5e+21, "distance_to_the_next_valence_band_of_its_spin_eV": 0.0}, "ground_state": {"method": "r²SCAN", "program": "dft", "energy_above_hull_meV_per_atom": 11, "magnetic_order": "antiferromagnetic"}, "notes_on_the_results": {"notes": ["Electrons: 3.38 mₑ along a, 5.32 along b and 97 normal to the ab plane, with a harmonic mean of 6.07. Their density-of-states mass, with all bands and valleys, is 11.3 mₑ. At the edge's own wavevector, the next band of its spin lies 0.21 eV higher. Among the states within 0.1 eV of the edge, that vertical distance falls to about 0.02 eV.", "The gap of these bands, 1.51 eV, is well under HSE06's, 3.01, but HSE06 can overstate the gaps of such compounds, so either may be the nearer.", "The magnetic cell is twice as large as the crystal's primitive cell. That folds the bands, so the next band can be the same one, brought from another wavevector.", "The remaining notes are on the crystal's structure and ground state.", "Without a U, the gap in r²SCAN of a compound with moments on an open d shell can be several times too narrow."], "on_the_method": {"known_error": "We have no test on magnets or on bands as narrow as its electrons' and holes', whose masses depend strongly on the functional, and whose real carriers often hop as small polarons."}}, "run_times": {"this_property": ["r²SCAN single point with band energies, 6 runs (24 atoms, 256 k-points, spin-polarised): from 15 s (bands at 1 k-point) to 73 s (bands at 320 k-points) on 16 vCPUs (Intel Xeon), summing to 3.9 min.", "BoltzTraP2, band interpolation and Boltzmann transport (24 atoms, 12 bands, 427 irreducible k-points): 17 s on 4 vCPUs (AMD EPYC).", "Together these used 63 vCPU-minutes."]}}